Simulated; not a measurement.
{"material": "amorphous Si₀.₆Ta₀.₄O₁.₈₉N₀.₂₁ on GaN", "family": "amorphous insulators on GaN and silicon carbide", "design": {"channel": "GaN", "host": "Si", "guest": "Ta", "share": 0.4, "nitrogen": 0.1}, "what": "band alignment of amorphous Si₀.₆Ta₀.₄O₁.₈₉N₀.₂₁ on GaN(0001)", "method": "The line-up is the mean of 10 stacks in r²SCAN, and the insulator's edges are the median of 6 vibrating cells in dielectric-dependent PBE0. All were quenched with the learned potential PET-MAD. The channel's edges are HSE06's, with spin–orbit coupling. The code is our DFT code, but for the channel's lattice and spin–orbit shift and the permittivity, which are VASP's. The interfaces are abrupt, with no interlayer. A stack has a gap if r²SCAN gives it over 0.3 eV at its one k-point. The others are averaged in, and the barriers are unsound if they are the majority. The optical permittivity is from r²SCAN in VASP.", "check_against_measurements": {"summary": "Barriers for holes were compared with 18 photoemission values from three groups, mostly of simple oxides on GaN. A change of insulator within one group's values was 0.63 eV off, against 1.03 eV for predicting no change, but among the metal oxides alone it was hardly better than predicting no change. Barriers for electrons failed the same check (1.6 eV off, no better than no change), and oxynitrides, the interface's own dipole and the other properties are unchecked.", "properties": {"barrier for holes": {"bar": "missed, with an error in a change of 0.63 eV, where 0.5 was allowed and predicting no change gives 1.03", "least_change_taken_as_resolved": "0.65 eV"}}, "failed": {"barrier for electrons": "an error in a change of 1.63 eV, against a bar of 0.50 and 1.60 for predicting no change"}}, "known_limit": "Against 12 measured cases on GaN and SiC, ten of this method's conduction edges were within about 0.8 eV, as often high as low. MgO's was about 3 eV too low, and that of an oxide of Al and Ti 1.5 eV too high. So a change in the barrier for electrons between insulators was no better than predicting none.", "caveats": ["By our own rule, a cell is partly crystallised if its cations' strongest Bragg peak is over half a perfect crystal's. Glassy ones have 0.15 to 0.4 of it, and some lie between.", "The hybrid's gaps of these glasses can miss those of real films by about 2 eV either way. Silica's is 9.9 eV against a measured 8.9 (Afanas'ev and Stesmans, 2000), and MgO's barriers on GaN are 2.3 eV for holes and 0.1 for electrons, against a measured 1.2 and 2.8 (Supardan and colleagues, 2019)."], "against_photoemission": "This very pair wasn't compared. In the check's SiO₂ on GaN, the barrier for holes is within 0.1 eV of the median of 2 series of measurements (whose values span 1.2 eV). Nitrogen moves the valence edge, and this design may miss by another amount.", "percent_of_stacks_with_a_gap": 80.0, "channel_gap_ev": 3.154, "values": {"electron_barrier_ev": 2.047, "hole_barrier_ev": 1.097, "insulator_gap_ev": 6.298, "density_g_cm3": 4.158, "optical_permittivity": 2.852}, "standard_errors_of_sampling": {"electron_barrier_ev": 0.14, "hole_barrier_ev": 0.142, "insulator_gap_ev": 0.121, "density_g_cm3": 0.066, "optical_permittivity": 0.044}, "partly_crystallised_but_counted_with_the_rest": {"stacks": "0 of 10", "cells_of_the_glass": "0 of 6"}, "definitions": "The barrier for holes is the channel's valence edge less the insulator's, and that for electrons is the insulator's conduction edge less the channel's. By our own rule, the glass's valence edge passes over one filled level for every 20 anions, which in oxides usually puts it 0.2 to 0.7 eV under the highest, and with nitrogen can put it further. Its conduction edge passes over up to as many empty levels that are spread over fewer than ten atoms.", "run_times": ["r²SCAN and HSE06 on the channel's crystal in our DFT code (4 atoms): 11 s on 16 vCPUs (Intel Xeon).", "melt, quench and vibrations of the glass with PET-MAD, 6 runs (108 atoms): 1,920 to 2,164 s each on 4 vCPUs (AMD EPYC).", "r²SCAN relaxation of the glass in our DFT code, 6 runs (108 atoms): 183 to 544 s each on 16 vCPUs (AMD EPYC, Intel Xeon).", "levels of the glass in our DFT code, once with HSE06 and twice with dielectric-dependent PBE0, 6 runs (108 atoms): 189 to 518 s each on 16 vCPUs (AMD EPYC, Intel Xeon).", "melt and quench of the insulator on the channel with PET-MAD, 10 runs (291 atoms): 767 to 2,018 s each on 16 vCPUs (AMD EPYC, Intel Xeon).", "r²SCAN relaxation of the stack in our DFT code, 10 runs (381 atoms): 426 to 1,284 s each on 16 vCPUs (AMD EPYC, Intel Xeon)."]}